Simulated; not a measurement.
{"formula": "SrAs", "space_group": "P-6m2", "property": "Bader charges", "method": {"name": "r²SCAN+rVV10, with Bader's analysis of the density", "program": "our DFT code", "known_error": "In our tests on over 100 crystals, our DFT code's and VASP's mean charges of an element differed by 0.01 e in the median, and by about 0.3 e at most, in perchlorates, where our DFT code's match a calculation with all the electrons."}, "notes": ["Sites are numbered by element in the order of the structure's list, and are given only where an element's atoms differ by 0.05 e or more.", "A Bader charge is not an oxidation state: in a salt it's usually smaller, and in an alloy it also counts how the atoms share the space.", "Our own script averages the atoms' charges, and gives any maximum of the density on a bond between two like atoms of a non-metal or metalloid to those atoms."], "caution": "The crystal's structure or ground state is in some doubt; see the notes after the results.", "values": {"mean_charges_e": {"Sr": 1.4, "As": -1.4}, "charges_of_unlike_sites_e": {"Sr1": 1.38, "Sr2": 1.43}, "mean_basin_volumes_Å3": {"Sr": 21.0, "As": 40.3}}, "structure": {"cell": {"a": 4.836, "c": 6.056}, "sites": [["Sr", "1a", 0, 0, 0], ["Sr", "1d", "1/3", "2/3", 0.5], ["As", "2i", "2/3", "1/3", 0.2167]], "relaxed_in": "r²SCAN+rVV10", "starting_structure": "a calculated one from the Alexandria database"}, "ground_state": {"method": "r²SCAN+rVV10", "program": "our DFT code", "energy_above_hull_meV_per_atom": 31, "magnetic_order": "none"}, "notes_on_the_results": {"notes": ["The remaining notes are on the crystal's structure and ground state.", "The crystal lies 31 meV per atom above another structure of this formula, one from the Materials Project in space group P-62m.", "In r²SCAN+rVV10, a gap as narrow as this crystal's is often half the real one, or less."]}, "run_times": {"this_property": ["Our DFT code, r²SCAN+rVV10 single point with Bader charges (4 atoms, 384 k-points): 11 s on 4 vCPUs (AMD EPYC)."]}}